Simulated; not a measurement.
{"formula": "Hf2NiPdCu2Al2", "space_group": "P-4m2", "property": "plasma frequency and Fermi velocity", "method": {"name": "r²SCAN", "program": "The DFT code and BoltzTraP2 26.3.1", "known_error": "In our tests on 28 metals, its plasma frequencies missed the measured ones by 13% in the median and were mostly too high, most of all in the magnets Fe and FeSn, at 1.7 and 2.6 times the measured."}, "notes": ["BoltzTraP2 interpolated the bands from 168 irreducible k-points. The sums over the Fermi surface are at 300 K, without spin–orbit coupling. The plasma frequency is Drude's, unscreened. All electrons are taken to have one mean free path λ, which isn't calculated. Correlations that make electrons heavier are left out."], "values": {"plasma_frequency_eV": 3.87, "rms_fermi_velocity_1e5_m_per_s": 4.84, "resistivity_times_mean_free_path_1e-16_ohm_m2": 16.5, "lowest_plasma_frequency_eV": 3.8, "highest_plasma_frequency_eV": 3.91, "resistivity_times_mean_free_path_along_best_axis_1e-16_ohm_m2": 16.2, "resistivity_times_mean_free_path_along_worst_axis_1e-16_ohm_m2": 17.3}, "structure": {"cell": {"a": 4.362, "c": 6.24}, "sites": [["Hf", "2g", 0, 0.5, 0.2376], ["Ni", "1a", 0, 0, 0], ["Pd", "1c", 0.5, 0.5, 0.5], ["Cu", "1b", 0.5, 0.5, 0], ["Cu", "1d", 0, 0, 0.5], ["Al", "2g", 0, 0.5, 0.7553]], "relaxed_in": "r²SCAN", "starting_structure": "a calculated one from the Open Quantum Materials Database"}, "ground_state": {"method": "r²SCAN", "program": "dft", "energy_above_hull_meV_per_atom": 21, "magnetic_order": "none"}, "notes_on_the_results": {"notes": ["The plasma frequency is 3.91 eV in the ab plane and 3.80 along c, with a root mean square of 3.87. On their own k-mesh, these sums have 0.36 states per eV and atom at the Fermi level.", "The resistivity times λ is 16.2 × 10⁻¹⁶ Ω m² in the ab plane and 17.3 along c, with a harmonic mean of 16.5."]}, "run_times": {"this_property": ["r²SCAN single point with band energies, 2 runs (8 atoms, 392 k-points): 16 s (bands at 75 k-points) and 23 s (bands at 168 k-points) on 4 vCPUs (AMD EPYC).", "r²SCAN single point with band energies (8 atoms, 392 k-points, bands at 320 k-points): 18 s on 16 vCPUs (AMD EPYC).", "BoltzTraP2, band interpolation and Boltzmann transport, 2 runs (8 atoms, 6 bands): 4 s (75 irreducible k-points) and 4 s (168 irreducible k-points) on 4 vCPUs (AMD EPYC).", "Together these used 7.9 vCPU-minutes."]}}